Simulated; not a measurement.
{"material": "amorphous Ho₀.₇Si₀.₃O₁.₆₅ on GaN", "family": "amorphous insulators on GaN and silicon carbide", "design": {"channel": "GaN", "host": "Ho", "guest": "Si", "share": 0.3, "nitrogen": 0}, "what": "one periodic stack of amorphous Ho₀.₇Si₀.₃O₁.₆₅ and GaN(0001), with two interfaces", "formula": "Ga120Ho28H18N120O75Si12", "method": "Quenched from the melt with the learned potential PET-MAD, and partly relaxed in r²SCAN (our DFT code) with the channel's inner planes held. The barriers use this stack's line-up, HSE06 edges for the channel, and dielectric-dependent PBE0 edges for the vibrating glass. The channel is two mirrored halves, whose backs are capped with hydrogen and face each other across a gap.", "check_against_measurements": {"summary": "Barriers for holes were compared with 18 photoemission values from three groups, mostly of simple oxides on GaN. A change of insulator within one group's values was 0.63 eV off, against 1.03 eV for predicting no change, but among the metal oxides alone it was hardly better than predicting no change. Barriers for electrons failed the same check (1.6 eV off, no better than no change), and oxynitrides, the interface's own dipole and the other properties are unchecked.", "properties": {"barrier for holes": {"bar": "missed, with an error in a change of 0.63 eV, where 0.5 was allowed and predicting no change gives 1.03", "least_change_taken_as_resolved": "0.65 eV"}}, "failed": {"barrier for electrons": "an error in a change of 1.63 eV, against a bar of 0.50 and 1.60 for predicting no change"}}, "known_limit": "Against 12 measured cases on GaN and SiC, ten of this method's conduction edges were within about 0.8 eV, as often high as low. MgO's was about 3 eV too low, and that of an oxide of Al and Ti 1.5 eV too high. So a change in the barrier for electrons between insulators was no better than predicting none. Where our DFT code holds a lanthanide's 4f shell in the core, it uses pslibrary's PAW files with an added f projector. That projector was set by agreement with VASP, so a repeat in VASP isn't wholly independent.", "caveats": ["The learned potential treated Ho as Y. DFT has Ho with its 4f shell in the core, so the edges leave out any 4f levels.", "By our own rule, a cell is partly crystallised if its cations' strongest Bragg peak is over half a perfect crystal's. Glassy ones have 0.15 to 0.4 of it, and some lie between.", "The hybrid's gaps of these glasses can miss those of real films by about 2 eV either way. Silica's is 9.9 eV against a measured 8.9 (Afanas'ev and Stesmans, 2000), and MgO's barriers on GaN are 2.3 eV for holes and 0.1 for electrons, against a measured 1.2 and 2.8 (Supardan and colleagues, 2019)."], "quench_ps": 13.8, "partly_crystallised": false, "strongest_bragg_peak_of_the_cations": 0.273, "barriers_ev": {"electrons": 1.978, "holes": 1.229}, "r2scan_gap_at_one_k_point_ev": 2.304, "largest_force_left_ev_angstrom": 0.052, "structure_from_learned_potential": {"lattice_angstrom": [[9.567, 5.524, 0.0], [-9.567, 5.524, 0.0], [0.0, 0.0, 45.106]], "sites_fractional": [["Ga", 0.0063, 0.4985, 0.6205], ["Ga", 0.1621, 0.8245, 0.6217], ["Ga", 0.0083, 0.0012, 0.6251], ["Ga", 0.1687, 0.3348, 0.6181], ["Ga", 0.3351, 0.666, 0.6195], ["Ga", 0.3369, 0.1651, 0.6243], ["Ga", 0.503, 0.5014, 0.6234], ["Ga", 0.6688, 0.8299, 0.6219], ["Ga", 0.5004, 0.9982, 0.6238], ["Ga", 0.6781, 0.343, 0.6229], ["Ga", 0.8367, 0.674, 0.6184], ["Ga", 0.8342, 0.1606, 0.6252], ["N", 0.1692, 0.6637, 0.6061], ["N", 0.3332, 0.9969, 0.6092], ["N", 0.1719, 0.1672, 0.6088], ["N", 0.3384, 0.5009, 0.6067], ["N", 0.5025, 0.8347, 0.6082], ["N", 0.5039, 0.3332, 0.6096], ["N", 0.6638, 0.6636, 0.6065], ["N", 0.8387, 0.9981, 0.6094], ["N", 0.6695, 0.1675, 0.6101], ["N", 0.8423, 0.5055, 0.6075], ["N", 0.0057, 0.8399, 0.6065], ["N", 0.9958, 0.3269, 0.6075], ["Ga", 0.1667, 0.6666, 0.5636], ["Ga", 0.3335, 0.9997, 0.5654], ["Ga", 0.1671, 0.1651, 0.5649], ["Ga", 0.335, 0.5006, 0.5638], ["Ga", 0.5007, 0.8343, 0.5646], ["Ga", 0.5002, 0.3333, 0.5655], ["Ga", 0.6653, 0.666, 0.5639], ["Ga", 0.8349, 0.0001, 0.5656], ["Ga", 0.6673, 0.1666, 0.5657], ["Ga", 0.8343, 0.5004, 0.5641], ["Ga", 0.0014, 0.8354, 0.5641], ["Ga", 0.9981, 0.3317, 0.5642], ["N", 0.0, 0.5, 0.5503], ["N", 0.1667, 0.8333, 0.5503], ["N", 0.0, 0.0, 0.5503], ["N", 0.1667, 0.3333, 0.5503], ["N", 0.3333, 0.6667, 0.5503], ["N", 0.3333, 0.1667, 0.5503], ["N", 0.5, 0.5, 0.5503], ["N", 0.6667, 0.8333, 0.5503], ["N", 0.5, 0.0, 0.5503], ["N", 0.6667, 0.3333, 0.5503], ["N", 0.8333, 0.6667, 0.5503], ["N", 0.8333, 0.1667, 0.5503], ["Ga", 0.0, 0.5, 0.5069], ["Ga", 0.1667, 0.8333, 0.5069], ["Ga", 0.0, 0.0, 0.5069], ["Ga", 0.1667, 0.3333, 0.5069], ["Ga", 0.3333, 0.6667, 0.5069], ["Ga", 0.3333, 0.1667, 0.5069], ["Ga", 0.5, 0.5, 0.5069], ["Ga", 0.6667, 0.8333, 0.5069], ["Ga", 0.5, 0.0, 0.5069], ["Ga", 0.6667, 0.3333, 0.5069], ["Ga", 0.8333, 0.6667, 0.5069], ["Ga", 0.8333, 0.1667, 0.5069], ["N", 0.1667, 0.6667, 0.4927], ["N", 0.3333, 1.0, 0.4927], ["N", 0.1667, 0.1667, 0.4927], ["N", 0.3333, 0.5, 0.4927], ["N", 0.5, 0.8333, 0.4927], ["N", 0.5, 0.3333, 0.4927], ["N", 0.6667, 0.6667, 0.4927], ["N", 0.8333, 1.0, 0.4927], ["N", 0.6667, 0.1667, 0.4927], ["N", 0.8333, 0.5, 0.4927], ["N", 0.0, 0.8333, 0.4927], ["N", 1.0, 0.3333, 0.4927], ["Ga", 0.1667, 0.6667, 0.4493], ["Ga", 0.3333, 1.0, 0.4493], ["Ga", 0.1667, 0.1667, 0.4493], ["Ga", 0.3333, 0.5, 0.4493], ["Ga", 0.5, 0.8333, 0.4493], ["Ga", 0.5, 0.3333, 0.4493], ["Ga", 0.6667, 0.6667, 0.4493], ["Ga", 0.8333, 1.0, 0.4493], ["Ga", 0.6667, 0.1667, 0.4493], ["Ga", 0.8333, 0.5, 0.4493], ["Ga", 0.0, 0.8333, 0.4493], ["Ga", 1.0, 0.3333, 0.4493], ["N", 0.0, 0.5, 0.4351], ["N", 0.1667, 0.8333, 0.4351], ["N", 0.0, 0.0, 0.4351], ["N", 0.1667, 0.3333, 0.4351], ["N", 0.3333, 0.6667, 0.4351], ["N", 0.3333, 0.1667, 0.4351], ["N", 0.5, 0.5, 0.4351], ["N", 0.6667, 0.8333, 0.4351], ["N", 0.5, 0.0, 0.4351], ["N", 0.6667, 0.3333, 0.4351], ["N", 0.8333, 0.6667, 0.4351], ["N", 0.8333, 0.1667, 0.4351], ["Ga", 0.0, 0.5, 0.3917], ["Ga", 0.1667, 0.8333, 0.3917], ["Ga", 0.0, 0.0, 0.3917], ["Ga", 0.1667, 0.3333, 0.3917], ["Ga", 0.3333, 0.6667, 0.3917], ["Ga", 0.3333, 0.1667, 0.3917], ["Ga", 0.5, 0.5, 0.3917], ["Ga", 0.6667, 0.8333, 0.3917], ["Ga", 0.5, 0.0, 0.3917], ["Ga", 0.6667, 0.3333, 0.3917], ["Ga", 0.8333, 0.6667, 0.3917], ["Ga", 0.8333, 0.1667, 0.3917], ["N", 0.1667, 0.6667, 0.3775], ["N", 0.3333, 1.0, 0.3775], ["N", 0.1667, 0.1667, 0.3775], ["N", 0.3333, 0.5, 0.3775], ["N", 0.5, 0.8333, 0.3775], ["N", 0.5, 0.3333, 0.3775], ["N", 0.6667, 0.6667, 0.3775], ["N", 0.8333, 1.0, 0.3775], ["N", 0.6667, 0.1667, 0.3775], ["N", 0.8333, 0.5, 0.3775], ["N", 0.0, 0.8333, 0.3775], ["N", 1.0, 0.3333, 0.3775], ["H", 0.3333, 1.0, 0.3549], ["H", 0.1667, 0.1667, 0.3549], ["H", 0.3333, 0.5, 0.3549], ["H", 0.5, 0.8333, 0.3549], ["H", 0.6667, 0.6667, 0.3549], ["H", 0.6667, 0.1667, 0.3549], ["H", 0.8333, 0.5, 0.3549], ["H", 0.0, 0.8333, 0.3549], ["H", 1.0, 0.3333, 0.3549], ["Ga", 0.0013, 0.4965, 0.9996], ["Ga", 0.1546, 0.8189, 0.9978], ["Ga", 0.0083, 0.0035, 0.9984], ["Ga", 0.1698, 0.3375, 0.999], ["Ga", 0.3361, 0.672, 0.0025], ["Ga", 0.3342, 0.1721, 0.9988], ["Ga", 0.5032, 0.5072, 0.002], ["Ga", 0.6695, 0.8352, 0.999], ["Ga", 0.5045, 0.0045, 0.0005], ["Ga", 0.6718, 0.3374, 0.9998], ["Ga", 0.8311, 0.6655, 0.0007], ["Ga", 0.8327, 0.1667, 0.0042], ["N", 0.1663, 0.6648, 0.0147], ["N", 0.328, 0.9962, 0.0104], ["N", 0.169, 0.1701, 0.0143], ["N", 0.3337, 0.5029, 0.015], ["N", 0.5056, 0.8402, 0.015], ["N", 0.5028, 0.3368, 0.0129], ["N", 0.6679, 0.6711, 0.0156], ["N", 0.8383, 0.9988, 0.013], ["N", 0.6655, 0.169, 0.016], ["N", 0.8372, 0.5002, 0.0146], ["N", 0.0007, 0.8346, 0.0133], ["N", 0.0021, 0.3328, 0.0149], ["Ga", 0.1662, 0.6665, 0.0577], ["Ga", 0.3319, 0.999, 0.0563], ["Ga", 0.1667, 0.1672, 0.0572], ["Ga", 0.3328, 0.4998, 0.0579], ["Ga", 0.5017, 0.8347, 0.0578], ["Ga", 0.5006, 0.3336, 0.0571], ["Ga", 0.6671, 0.6676, 0.058], ["Ga", 0.8341, 0.9985, 0.0572], ["Ga", 0.666, 0.1671, 0.0585], ["Ga", 0.834, 0.4997, 0.0575], ["Ga", 0.0004, 0.8338, 0.057], ["Ga", 0.0014, 0.3343, 0.0578], ["N", 0.0, 0.5, 0.0718], ["N", 0.1667, 0.8333, 0.0718], ["N", 0.0, 0.0, 0.0718], ["N", 0.1667, 0.3333, 0.0718], ["N", 0.3333, 0.6667, 0.0718], ["N", 0.3333, 0.1667, 0.0718], ["N", 0.5, 0.5, 0.0718], ["N", 0.6667, 0.8333, 0.0718], ["N", 0.5, 0.0, 0.0718], ["N", 0.6667, 0.3333, 0.0718], ["N", 0.8333, 0.6667, 0.0718], ["N", 0.8333, 0.1667, 0.0718], ["Ga", 0.0, 0.5, 0.1152], ["Ga", 0.1667, 0.8333, 0.1152], ["Ga", 0.0, 0.0, 0.1152], ["Ga", 0.1667, 0.3333, 0.1152], ["Ga", 0.3333, 0.6667, 0.1152], ["Ga", 0.3333, 0.1667, 0.1152], ["Ga", 0.5, 0.5, 0.1152], ["Ga", 0.6667, 0.8333, 0.1152], ["Ga", 0.5, 0.0, 0.1152], ["Ga", 0.6667, 0.3333, 0.1152], ["Ga", 0.8333, 0.6667, 0.1152], ["Ga", 0.8333, 0.1667, 0.1152], ["N", 0.1667, 0.6667, 0.1294], ["N", 0.3333, 1.0, 0.1294], ["N", 0.1667, 0.1667, 0.1294], ["N", 0.3333, 0.5, 0.1294], ["N", 0.5, 0.8333, 0.1294], ["N", 0.5, 0.3333, 0.1294], ["N", 0.6667, 0.6667, 0.1294], ["N", 0.8333, 1.0, 0.1294], ["N", 0.6667, 0.1667, 0.1294], ["N", 0.8333, 0.5, 0.1294], ["N", 0.0, 0.8333, 0.1294], ["N", 1.0, 0.3333, 0.1294], ["Ga", 0.1667, 0.6667, 0.1727], ["Ga", 0.3333, 1.0, 0.1727], ["Ga", 0.1667, 0.1667, 0.1727], ["Ga", 0.3333, 0.5, 0.1727], ["Ga", 0.5, 0.8333, 0.1727], ["Ga", 0.5, 0.3333, 0.1727], ["Ga", 0.6667, 0.6667, 0.1727], ["Ga", 0.8333, 1.0, 0.1727], ["Ga", 0.6667, 0.1667, 0.1727], ["Ga", 0.8333, 0.5, 0.1727], ["Ga", 0.0, 0.8333, 0.1727], ["Ga", 1.0, 0.3333, 0.1727], ["N", 0.0, 0.5, 0.1869], ["N", 0.1667, 0.8333, 0.1869], ["N", 0.0, 0.0, 0.1869], ["N", 0.1667, 0.3333, 0.1869], ["N", 0.3333, 0.6667, 0.1869], ["N", 0.3333, 0.1667, 0.1869], ["N", 0.5, 0.5, 0.1869], ["N", 0.6667, 0.8333, 0.1869], ["N", 0.5, 0.0, 0.1869], ["N", 0.6667, 0.3333, 0.1869], ["N", 0.8333, 0.6667, 0.1869], ["N", 0.8333, 0.1667, 0.1869], ["Ga", 0.0, 0.5, 0.2303], ["Ga", 0.1667, 0.8333, 0.2303], ["Ga", 0.0, 0.0, 0.2303], ["Ga", 0.1667, 0.3333, 0.2303], ["Ga", 0.3333, 0.6667, 0.2303], ["Ga", 0.3333, 0.1667, 0.2303], ["Ga", 0.5, 0.5, 0.2303], ["Ga", 0.6667, 0.8333, 0.2303], ["Ga", 0.5, 0.0, 0.2303], ["Ga", 0.6667, 0.3333, 0.2303], ["Ga", 0.8333, 0.6667, 0.2303], ["Ga", 0.8333, 0.1667, 0.2303], ["N", 0.1667, 0.6667, 0.2445], ["N", 0.3333, 1.0, 0.2445], ["N", 0.1667, 0.1667, 0.2445], ["N", 0.3333, 0.5, 0.2445], ["N", 0.5, 0.8333, 0.2445], ["N", 0.5, 0.3333, 0.2445], ["N", 0.6667, 0.6667, 0.2445], ["N", 0.8333, 1.0, 0.2445], ["N", 0.6667, 0.1667, 0.2445], ["N", 0.8333, 0.5, 0.2445], ["N", 0.0, 0.8333, 0.2445], ["N", 1.0, 0.3333, 0.2445], ["H", 0.3333, 1.0, 0.2671], ["H", 0.1667, 0.1667, 0.2671], ["H", 0.3333, 0.5, 0.2671], ["H", 0.5, 0.8333, 0.2671], ["H", 0.6667, 0.6667, 0.2671], ["H", 0.6667, 0.1667, 0.2671], ["H", 0.8333, 0.5, 0.2671], ["H", 0.0, 0.8333, 0.2671], ["H", 1.0, 0.3333, 0.2671], ["O", 0.4508, 0.3634, 0.7144], ["O", 0.6242, 0.0046, 0.8103], ["Ho", 0.3404, 0.3747, 0.8184], ["O", 0.9176, 0.5441, 0.9129], ["O", 0.4725, 0.713, 0.7881], ["Ho", 0.4351, 0.1675, 0.8847], ["O", 0.1724, 0.3409, 0.9587], ["Ho", 0.045, 0.4765, 0.812], ["O", 0.2496, 0.948, 0.8349], ["O", 0.7546, 0.7594, 0.7763], ["O", 0.338, 0.9574, 0.7724], ["O", 0.2045, 0.4835, 0.7082], ["O", 0.491, 0.8814, 0.737], ["O", 0.7115, 0.3753, 0.6633], ["Ho", 0.4978, 0.8104, 0.6889], ["O", 0.0191, 0.4858, 0.9592], ["O", 0.9857, 0.1908, 0.716], ["O", 0.4839, 0.4978, 0.6644], ["O", 0.987, 0.7987, 0.7143], ["O", 0.8495, 0.1593, 0.8433], ["Ho", 0.0716, 0.1905, 0.7629], ["O", 0.2767, 0.1907, 0.8529], ["Ho", 0.337, 0.873, 0.9315], ["O", 0.0155, 0.8026, 0.7973], ["O", 0.0379, 0.3391, 0.8922], ["O", 0.6983, 0.5853, 0.7082], ["Ho", 0.7291, 0.5632, 0.9223], ["O", 0.8001, 0.6939, 0.8308], ["Ho", 0.6245, 0.0003, 0.8666], ["Ho", 0.0599, 0.1827, 0.8633], ["O", 0.3216, 0.1963, 0.9581], ["Si", 0.2709, 0.0951, 0.8235], ["O", 0.2428, 0.0007, 0.9192], ["O", 0.4941, 0.5422, 0.9614], ["O", 0.1234, 0.7788, 0.6607], ["Ho", 0.6106, 0.5234, 0.7575], ["O", 0.8851, 0.4952, 0.8419], ["Si", 0.1782, 0.5019, 0.6741], ["O", 0.4544, 0.7933, 0.8496], ["O", 0.8905, 0.0332, 0.8991], ["O", 0.8053, 0.6423, 0.9622], ["Ho", 0.376, 0.189, 0.7588], ["Ho", 0.3431, 0.8195, 0.8113], ["O", 0.4963, 0.6243, 0.719], ["O", 0.6428, 0.8151, 0.9579], ["Si", 0.4946, 0.685, 0.948], ["Ho", 0.8387, 0.8409, 0.6896], ["O", 0.6539, 0.8133, 0.6623], ["Ho", 0.9823, 0.2069, 0.9321], ["Ho", 0.2103, 0.2428, 0.6924], ["O", 0.3142, 0.647, 0.6615], ["O", 0.0436, 0.0264, 0.9568], ["Ho", 0.8316, 0.3414, 0.7502], ["Si", 0.1869, 0.0892, 0.937], ["Ho", 0.2893, 0.6096, 0.8727], ["Si", 0.534, 0.5197, 0.6982], ["O", 0.37, 0.7082, 0.962], ["Si", 0.8467, 0.7111, 0.7966], ["Si", 0.681, 0.1748, 0.9475], ["Ho", 0.052, 0.7186, 0.753], ["Ho", 0.0184, 0.7584, 0.8488], ["Ho", 0.5557, 0.1962, 0.6868], ["O", 0.8541, 0.0826, 0.7836], ["Ho", 0.9027, 0.5813, 0.6837], ["O", 0.186, 0.6534, 0.7804], ["O", 0.3174, 0.3781, 0.7681], ["O", 0.1725, 0.3641, 0.6586], ["O", 0.0387, 0.0132, 0.6671], ["O", 0.1874, 0.6621, 0.9122], ["O", 0.3376, 0.157, 0.6663], ["O", 0.239, 0.8023, 0.7224], ["O", 0.9424, 0.5288, 0.7277], ["O", 0.8075, 0.1598, 0.9636], ["Ho", 0.1863, 0.9398, 0.6913], ["O", 0.0533, 0.3782, 0.7677], ["O", 0.1842, 0.1166, 0.7312], ["O", 0.1692, 0.6662, 0.8415], ["O", 0.4278, 0.2032, 0.8097], ["O", 0.8043, 0.2844, 0.7992], ["O", 0.4164, 0.525, 0.8547], ["O", 0.8338, 0.6981, 0.6577], ["O", 0.6297, 0.2347, 0.8582], ["O", 0.7139, 0.8591, 0.8632], ["O", 0.5313, 0.0357, 0.9584], ["O", 0.1469, 0.3745, 0.8325], ["Si", 0.7859, 0.1338, 0.8096], ["O", 0.8219, 0.5668, 0.7798], ["Ho", 0.6674, 0.3694, 0.8165], ["Ho", 0.5853, 0.6926, 0.8314], ["O", 0.7465, 0.9577, 0.7151], ["O", 0.6128, 0.3249, 0.7612], ["O", 0.497, 0.9929, 0.6656], ["O", 0.6784, 0.3128, 0.9592], ["O", 0.4452, 0.6319, 0.9144], ["Ho", 0.2839, 0.5537, 0.7532], ["Ho", 0.3545, 0.3938, 0.9271], ["Ho", 0.8534, 0.3598, 0.88], ["O", 0.738, 0.192, 0.714], ["O", 0.8404, 0.7502, 0.8947], ["O", 0.8328, 0.1302, 0.6657], ["O", 0.1752, 0.1904, 0.9113], ["O", 0.4084, 0.0662, 0.7216], ["O", 0.0336, 0.4946, 0.6627], ["Ho", 0.6564, 0.8884, 0.7654], ["O", 0.7277, 0.1874, 0.9131], ["O", 0.995, 0.9512, 0.8586], ["Si", 0.8569, 0.8916, 0.8805], ["O", 0.5627, 0.4959, 0.8058], ["Si", 0.8301, 0.1218, 0.7014], ["Si", 0.0555, 0.6097, 0.9356], ["Si", 0.3726, 0.9243, 0.7397], ["O", 0.1214, 0.7578, 0.9567], ["O", 0.1763, 0.1225, 0.7994], ["O", 0.5206, 0.3679, 0.9076], ["O", 0.4551, 0.9811, 0.8935]]}, "structure_after_r2scan": {"lattice_angstrom": [[9.567, 5.524, 0.0], [-9.567, 5.524, 0.0], [0.0, 0.0, 45.106]], "sites_fractional": [["Ga", 0.0051, 0.4987, 0.6207], ["Ga", 0.1611, 0.8251, 0.6222], ["Ga", 0.006, 0.0005, 0.6256], ["Ga", 0.1676, 0.3349, 0.6183], ["Ga", 0.334, 0.6659, 0.6203], ["Ga", 0.3344, 0.165, 0.6248], ["Ga", 0.5018, 0.5015, 0.6231], ["Ga", 0.6672, 0.8298, 0.622], ["Ga", 0.4997, 0.9997, 0.6242], ["Ga", 0.6761, 0.3423, 0.6235], ["Ga", 0.8352, 0.6745, 0.6189], ["Ga", 0.8326, 0.1607, 0.6254], ["N", 0.1685, 0.6641, 0.6065], ["N", 0.3321, 0.9976, 0.6095], ["N", 0.1699, 0.167, 0.6091], ["N", 0.3371, 0.5014, 0.6068], ["N", 0.5009, 0.835, 0.6086], ["N", 0.5022, 0.3328, 0.6097], ["N", 0.663, 0.664, 0.6064], ["N", 0.8374, 0.9985, 0.6095], ["N", 0.6689, 0.168, 0.6101], ["N", 0.8409, 0.5055, 0.608], ["N", 0.0044, 0.8399, 0.6067], ["N", 0.9947, 0.3273, 0.6077], ["Ga", 0.1668, 0.6668, 0.5639], ["Ga", 0.3333, 0.9998, 0.5656], ["Ga", 0.1669, 0.1651, 0.5651], ["Ga", 0.3349, 0.5008, 0.564], ["Ga", 0.5004, 0.8343, 0.5649], ["Ga", 0.5, 0.3331, 0.5657], ["Ga", 0.6653, 0.6661, 0.564], ["Ga", 0.8349, 0.0002, 0.5657], ["Ga", 0.6673, 0.1667, 0.5659], ["Ga", 0.8342, 0.5005, 0.5645], ["Ga", 0.0012, 0.8354, 0.5643], ["Ga", 0.9979, 0.3317, 0.5644], ["N", 0.0, 0.5, 0.5503], ["N", 0.1667, 0.8333, 0.5503], ["N", 0.0, 0.0, 0.5503], ["N", 0.1667, 0.3333, 0.5503], ["N", 0.3333, 0.6667, 0.5503], ["N", 0.3333, 0.1667, 0.5503], ["N", 0.5, 0.5, 0.5503], ["N", 0.6667, 0.8333, 0.5503], ["N", 0.5, 0.0, 0.5503], ["N", 0.6667, 0.3333, 0.5503], ["N", 0.8333, 0.6667, 0.5503], ["N", 0.8333, 0.1667, 0.5503], ["Ga", 0.0, 0.5, 0.5069], ["Ga", 0.1667, 0.8333, 0.5069], ["Ga", 0.0, 0.0, 0.5069], ["Ga", 0.1667, 0.3333, 0.5069], ["Ga", 0.3333, 0.6667, 0.5069], ["Ga", 0.3333, 0.1667, 0.5069], ["Ga", 0.5, 0.5, 0.5069], ["Ga", 0.6667, 0.8333, 0.5069], ["Ga", 0.5, 0.0, 0.5069], ["Ga", 0.6667, 0.3333, 0.5069], ["Ga", 0.8333, 0.6667, 0.5069], ["Ga", 0.8333, 0.1667, 0.5069], ["N", 0.1667, 0.6667, 0.4927], ["N", 0.3333, 1.0, 0.4927], ["N", 0.1667, 0.1667, 0.4927], ["N", 0.3333, 0.5, 0.4927], ["N", 0.5, 0.8333, 0.4927], ["N", 0.5, 0.3333, 0.4927], ["N", 0.6667, 0.6667, 0.4927], ["N", 0.8333, 1.0, 0.4927], ["N", 0.6667, 0.1667, 0.4927], ["N", 0.8333, 0.5, 0.4927], ["N", 0.0, 0.8333, 0.4927], ["N", 1.0, 0.3333, 0.4927], ["Ga", 0.1667, 0.6667, 0.4493], ["Ga", 0.3333, 1.0, 0.4493], ["Ga", 0.1667, 0.1667, 0.4493], ["Ga", 0.3333, 0.5, 0.4493], ["Ga", 0.5, 0.8333, 0.4493], ["Ga", 0.5, 0.3333, 0.4493], ["Ga", 0.6667, 0.6667, 0.4493], ["Ga", 0.8333, 1.0, 0.4493], ["Ga", 0.6667, 0.1667, 0.4493], ["Ga", 0.8333, 0.5, 0.4493], ["Ga", 0.0, 0.8333, 0.4493], ["Ga", 1.0, 0.3333, 0.4493], ["N", 0.0, 0.5, 0.4351], ["N", 0.1667, 0.8333, 0.4351], ["N", 0.0, 0.0, 0.4351], ["N", 0.1667, 0.3333, 0.4351], ["N", 0.3333, 0.6667, 0.4351], ["N", 0.3333, 0.1667, 0.4351], ["N", 0.5, 0.5, 0.4351], ["N", 0.6667, 0.8333, 0.4351], ["N", 0.5, 0.0, 0.4351], ["N", 0.6667, 0.3333, 0.4351], ["N", 0.8333, 0.6667, 0.4351], ["N", 0.8333, 0.1667, 0.4351], ["Ga", 0.0, 0.5, 0.3917], ["Ga", 0.1667, 0.8333, 0.3917], ["Ga", 0.0, 0.0, 0.3917], ["Ga", 0.1667, 0.3333, 0.3917], ["Ga", 0.3333, 0.6667, 0.3917], ["Ga", 0.3333, 0.1667, 0.3917], ["Ga", 0.5, 0.5, 0.3917], ["Ga", 0.6667, 0.8333, 0.3917], ["Ga", 0.5, 0.0, 0.3917], ["Ga", 0.6667, 0.3333, 0.3917], ["Ga", 0.8333, 0.6667, 0.3917], ["Ga", 0.8333, 0.1667, 0.3917], ["N", 0.1667, 0.6667, 0.3775], ["N", 0.3333, 1.0, 0.3775], ["N", 0.1667, 0.1667, 0.3775], ["N", 0.3333, 0.5, 0.3775], ["N", 0.5, 0.8333, 0.3775], ["N", 0.5, 0.3333, 0.3775], ["N", 0.6667, 0.6667, 0.3775], ["N", 0.8333, 1.0, 0.3775], ["N", 0.6667, 0.1667, 0.3775], ["N", 0.8333, 0.5, 0.3775], ["N", 0.0, 0.8333, 0.3775], ["N", 1.0, 0.3333, 0.3775], ["H", 0.3333, 1.0, 0.3549], ["H", 0.1667, 0.1667, 0.3549], ["H", 0.3333, 0.5, 0.3549], ["H", 0.5, 0.8333, 0.3549], ["H", 0.6667, 0.6667, 0.3549], ["H", 0.6667, 0.1667, 0.3549], ["H", 0.8333, 0.5, 0.3549], ["H", 0.0, 0.8333, 0.3549], ["H", 1.0, 0.3333, 0.3549], ["Ga", 0.9995, 0.4959, 0.9992], ["Ga", 0.1518, 0.8178, 0.9975], ["Ga", 0.0061, 0.0028, 0.9981], ["Ga", 0.1666, 0.3361, 0.9981], ["Ga", 0.334, 0.6712, 0.0021], ["Ga", 0.3319, 0.1718, 0.9984], ["Ga", 0.5006, 0.5061, 0.0014], ["Ga", 0.6668, 0.8339, 0.9987], ["Ga", 0.5027, 0.0036, 0.0001], ["Ga", 0.6704, 0.3367, 0.9991], ["Ga", 0.8281, 0.6636, 0.9998], ["Ga", 0.8313, 0.1661, 0.0035], ["N", 0.1645, 0.6643, 0.0144], ["N", 0.3263, 0.9957, 0.01], ["N", 0.1671, 0.1695, 0.0141], ["N", 0.3311, 0.5017, 0.0146], ["N", 0.5037, 0.8394, 0.0148], ["N", 0.5013, 0.3362, 0.0126], ["N", 0.6657, 0.6699, 0.0152], ["N", 0.8362, 0.998, 0.0128], ["N", 0.6641, 0.1683, 0.0155], ["N", 0.8354, 0.4992, 0.0143], ["N", 0.9978, 0.8332, 0.0129], ["N", 0.0002, 0.3322, 0.0145], ["Ga", 0.1659, 0.6663, 0.0576], ["Ga", 0.3316, 0.9989, 0.0561], ["Ga", 0.1663, 0.1673, 0.057], ["Ga", 0.3323, 0.4995, 0.0576], ["Ga", 0.5014, 0.8346, 0.0577], ["Ga", 0.5005, 0.3337, 0.0569], ["Ga", 0.6669, 0.6675, 0.0578], ["Ga", 0.8339, 0.9985, 0.057], ["Ga", 0.6659, 0.1672, 0.0582], ["Ga", 0.8338, 0.4997, 0.0572], ["Ga", 0.9997, 0.8335, 0.0567], ["Ga", 0.0012, 0.3342, 0.0575], ["N", 0.0, 0.5, 0.0718], ["N", 0.1667, 0.8333, 0.0718], ["N", 0.0, 0.0, 0.0718], ["N", 0.1667, 0.3333, 0.0718], ["N", 0.3333, 0.6667, 0.0718], ["N", 0.3333, 0.1667, 0.0718], ["N", 0.5, 0.5, 0.0718], ["N", 0.6667, 0.8333, 0.0718], ["N", 0.5, 0.0, 0.0718], ["N", 0.6667, 0.3333, 0.0718], ["N", 0.8333, 0.6667, 0.0718], ["N", 0.8333, 0.1667, 0.0718], ["Ga", 0.0, 0.5, 0.1152], ["Ga", 0.1667, 0.8333, 0.1152], ["Ga", 0.0, 0.0, 0.1152], ["Ga", 0.1667, 0.3333, 0.1152], ["Ga", 0.3333, 0.6667, 0.1152], ["Ga", 0.3333, 0.1667, 0.1152], ["Ga", 0.5, 0.5, 0.1152], ["Ga", 0.6667, 0.8333, 0.1152], ["Ga", 0.5, 0.0, 0.1152], ["Ga", 0.6667, 0.3333, 0.1152], ["Ga", 0.8333, 0.6667, 0.1152], ["Ga", 0.8333, 0.1667, 0.1152], ["N", 0.1667, 0.6667, 0.1294], ["N", 0.3333, 1.0, 0.1294], ["N", 0.1667, 0.1667, 0.1294], ["N", 0.3333, 0.5, 0.1294], ["N", 0.5, 0.8333, 0.1294], ["N", 0.5, 0.3333, 0.1294], ["N", 0.6667, 0.6667, 0.1294], ["N", 0.8333, 1.0, 0.1294], ["N", 0.6667, 0.1667, 0.1294], ["N", 0.8333, 0.5, 0.1294], ["N", 0.0, 0.8333, 0.1294], ["N", 1.0, 0.3333, 0.1294], ["Ga", 0.1667, 0.6667, 0.1727], ["Ga", 0.3333, 1.0, 0.1727], ["Ga", 0.1667, 0.1667, 0.1727], ["Ga", 0.3333, 0.5, 0.1727], ["Ga", 0.5, 0.8333, 0.1727], ["Ga", 0.5, 0.3333, 0.1727], ["Ga", 0.6667, 0.6667, 0.1727], ["Ga", 0.8333, 1.0, 0.1727], ["Ga", 0.6667, 0.1667, 0.1727], ["Ga", 0.8333, 0.5, 0.1727], ["Ga", 0.0, 0.8333, 0.1727], ["Ga", 1.0, 0.3333, 0.1727], ["N", 0.0, 0.5, 0.1869], ["N", 0.1667, 0.8333, 0.1869], ["N", 0.0, 0.0, 0.1869], ["N", 0.1667, 0.3333, 0.1869], ["N", 0.3333, 0.6667, 0.1869], ["N", 0.3333, 0.1667, 0.1869], ["N", 0.5, 0.5, 0.1869], ["N", 0.6667, 0.8333, 0.1869], ["N", 0.5, 0.0, 0.1869], ["N", 0.6667, 0.3333, 0.1869], ["N", 0.8333, 0.6667, 0.1869], ["N", 0.8333, 0.1667, 0.1869], ["Ga", 0.0, 0.5, 0.2303], ["Ga", 0.1667, 0.8333, 0.2303], ["Ga", 0.0, 0.0, 0.2303], ["Ga", 0.1667, 0.3333, 0.2303], ["Ga", 0.3333, 0.6667, 0.2303], ["Ga", 0.3333, 0.1667, 0.2303], ["Ga", 0.5, 0.5, 0.2303], ["Ga", 0.6667, 0.8333, 0.2303], ["Ga", 0.5, 0.0, 0.2303], ["Ga", 0.6667, 0.3333, 0.2303], ["Ga", 0.8333, 0.6667, 0.2303], ["Ga", 0.8333, 0.1667, 0.2303], ["N", 0.1667, 0.6667, 0.2445], ["N", 0.3333, 1.0, 0.2445], ["N", 0.1667, 0.1667, 0.2445], ["N", 0.3333, 0.5, 0.2445], ["N", 0.5, 0.8333, 0.2445], ["N", 0.5, 0.3333, 0.2445], ["N", 0.6667, 0.6667, 0.2445], ["N", 0.8333, 1.0, 0.2445], ["N", 0.6667, 0.1667, 0.2445], ["N", 0.8333, 0.5, 0.2445], ["N", 0.0, 0.8333, 0.2445], ["N", 1.0, 0.3333, 0.2445], ["H", 0.3333, 1.0, 0.2671], ["H", 0.1667, 0.1667, 0.2671], ["H", 0.3333, 0.5, 0.2671], ["H", 0.5, 0.8333, 0.2671], ["H", 0.6667, 0.6667, 0.2671], ["H", 0.6667, 0.1667, 0.2671], ["H", 0.8333, 0.5, 0.2671], ["H", 0.0, 0.8333, 0.2671], ["H", 1.0, 0.3333, 0.2671], ["O", 0.4385, 0.3664, 0.7139], ["O", 0.6137, 0.9954, 0.8096], ["Ho", 0.3249, 0.3592, 0.8177], ["O", 0.9132, 0.5397, 0.9119], ["O", 0.4587, 0.7081, 0.7881], ["Ho", 0.4277, 0.1648, 0.884], ["O", 0.1636, 0.3374, 0.9577], ["Ho", 0.0343, 0.4626, 0.8113], ["O", 0.2322, 0.9315, 0.8337], ["O", 0.7329, 0.7453, 0.7765], ["O", 0.3282, 0.9503, 0.7728], ["O", 0.194, 0.4746, 0.7084], ["O", 0.4814, 0.8777, 0.7371], ["O", 0.7044, 0.3727, 0.664], ["Ho", 0.4985, 0.8148, 0.6892], ["O", 0.014, 0.4871, 0.9588], ["O", 0.9751, 0.1824, 0.7168], ["O", 0.4834, 0.5021, 0.6636], ["O", 0.9785, 0.7948, 0.7144], ["O", 0.8327, 0.1514, 0.8435], ["Ho", 0.0629, 0.1919, 0.7639], ["O", 0.2609, 0.1762, 0.8522], ["Ho", 0.3327, 0.8753, 0.9314], ["O", 0.9949, 0.786, 0.7969], ["O", 0.0291, 0.33, 0.8901], ["O", 0.6884, 0.5877, 0.7088], ["Ho", 0.7233, 0.552, 0.9217], ["O", 0.7802, 0.6755, 0.8304], ["Ho", 0.6149, 0.9926, 0.8655], ["Ho", 0.0454, 0.169, 0.8617], ["O", 0.3171, 0.199, 0.9578], ["Si", 0.2606, 0.0823, 0.823], ["O", 0.2415, 0.003, 0.9193], ["O", 0.4854, 0.5386, 0.9608], ["O", 0.1208, 0.7822, 0.6611], ["Ho", 0.5868, 0.5089, 0.7572], ["O", 0.8768, 0.4869, 0.8406], ["Si", 0.1747, 0.5013, 0.6744], ["O", 0.4456, 0.7912, 0.8491], ["O", 0.8819, 0.0237, 0.8981], ["O", 0.7978, 0.6328, 0.9615], ["Ho", 0.3597, 0.1733, 0.7599], ["Ho", 0.3289, 0.8074, 0.8106], ["O", 0.4843, 0.6266, 0.718], ["O", 0.6374, 0.8125, 0.9577], ["Si", 0.4892, 0.6831, 0.9476], ["Ho", 0.8312, 0.8377, 0.6903], ["O", 0.6515, 0.8146, 0.6622], ["Ho", 0.9759, 0.2006, 0.9303], ["Ho", 0.2024, 0.2422, 0.6936], ["O", 0.3121, 0.6477, 0.6624], ["O", 0.0392, 0.025, 0.9565], ["Ho", 0.8161, 0.339, 0.7502], ["Si", 0.1831, 0.09, 0.9368], ["Ho", 0.2881, 0.6205, 0.874], ["Si", 0.5253, 0.523, 0.6979], ["O", 0.3653, 0.708, 0.9615], ["Si", 0.8255, 0.6951, 0.7961], ["Si", 0.6791, 0.1721, 0.9468], ["Ho", 0.038, 0.7102, 0.7528], ["Ho", 0.0033, 0.7454, 0.8466], ["Ho", 0.545, 0.1951, 0.6878], ["O", 0.845, 0.0757, 0.7835], ["Ho", 0.8954, 0.5784, 0.6837], ["O", 0.1715, 0.6448, 0.7803], ["O", 0.3061, 0.3757, 0.7681], ["O", 0.1702, 0.3644, 0.6587], ["O", 0.031, 0.0099, 0.6677], ["O", 0.1826, 0.6656, 0.9121], ["O", 0.3306, 0.1559, 0.6669], ["O", 0.2251, 0.7957, 0.7231], ["O", 0.9287, 0.5247, 0.7274], ["O", 0.8071, 0.159, 0.9628], ["Ho", 0.1759, 0.9388, 0.6923], ["O", 0.0387, 0.3765, 0.7659], ["O", 0.1753, 0.1153, 0.7317], ["O", 0.1595, 0.6505, 0.8409], ["O", 0.4205, 0.1923, 0.8108], ["O", 0.7906, 0.2759, 0.7986], ["O", 0.3859, 0.5154, 0.8523], ["O", 0.8301, 0.6983, 0.6581], ["O", 0.6219, 0.2358, 0.8585], ["O", 0.6986, 0.847, 0.8627], ["O", 0.5293, 0.0332, 0.9578], ["O", 0.1136, 0.3274, 0.8248], ["Si", 0.7746, 0.1264, 0.8092], ["O", 0.8005, 0.552, 0.7789], ["Ho", 0.6578, 0.3647, 0.8165], ["Ho", 0.5672, 0.681, 0.8303], ["O", 0.7324, 0.9534, 0.7144], ["O", 0.594, 0.3152, 0.7599], ["O", 0.4964, 0.9978, 0.6659], ["O", 0.6759, 0.3102, 0.9584], ["O", 0.4394, 0.6309, 0.9138], ["Ho", 0.27, 0.5479, 0.7529], ["Ho", 0.3467, 0.393, 0.9263], ["Ho", 0.8462, 0.353, 0.8788], ["O", 0.7289, 0.1905, 0.7142], ["O", 0.8238, 0.7379, 0.8945], ["O", 0.8289, 0.1334, 0.6661], ["O", 0.169, 0.1885, 0.9108], ["O", 0.3938, 0.0588, 0.7216], ["O", 0.0311, 0.4971, 0.6629], ["Ho", 0.6439, 0.8817, 0.7657], ["O", 0.7247, 0.183, 0.9124], ["O", 0.9779, 0.936, 0.8572], ["Si", 0.8424, 0.8791, 0.8797], ["O", 0.5454, 0.4847, 0.8059], ["Si", 0.8212, 0.1197, 0.7017], ["Si", 0.0497, 0.6105, 0.9352], ["Si", 0.3607, 0.9172, 0.7399], ["O", 0.1165, 0.7591, 0.9564], ["O", 0.1739, 0.1103, 0.797], ["O", 0.51, 0.3637, 0.9071], ["O", 0.4482, 0.9781, 0.8932]]}, "definitions": "The barrier for holes is the channel's valence edge less the insulator's, and that for electrons is the insulator's conduction edge less the channel's. By our own rule, the glass's valence edge passes over one filled level for every 20 anions, which in oxides usually puts it 0.2 to 0.7 eV under the highest, and with nitrogen can put it further. Its conduction edge passes over up to as many empty levels that are spread over fewer than ten atoms.", "run_times": ["r²SCAN and HSE06 on the channel's crystal in our DFT code (4 atoms): 11 s on 16 vCPUs (Intel Xeon).", "melt, quench and vibrations of the glass with PET-MAD, 6 runs (106 atoms): 1,112 to 1,254 s each on 4 vCPUs (Intel Xeon).", "r²SCAN relaxation of the glass in our DFT code, 6 runs (106 atoms): 149 to 570 s each on 16 vCPUs (Intel Xeon).", "levels of the glass in our DFT code, once with HSE06 and twice with dielectric-dependent PBE0, 6 runs (106 atoms): 219 to 555 s each on 16 vCPUs (AMD EPYC, Intel Xeon).", "melt and quench of the insulator on the channel with PET-MAD, 10 runs (283 atoms): 516 to 6,582 s each on 16 vCPUs (AMD EPYC, Intel Xeon).", "r²SCAN relaxation of the stack in our DFT code, 10 runs (373 atoms): 454 to 994 s each on 16 vCPUs (Intel Xeon)."]}